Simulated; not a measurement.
{"step": "CHCHCHCHCHC* → CCHCHCHCHC* + H*", "face": "Rh(111)", "about": "Part of a network of reactions for the thermal atomic layer deposition of Rh on itself. The slab was cut from the crystal at rev-vdW-DF2's lattice (a = 3.811 Å), and is 6.6 Å thick, with its lowest 50% of atoms held. In rev-vdW-DF2's tests of this slab with Cl, CO and an adatom, a finer k-mesh than the energies' moved an energy of adsorption by up to 0.01 eV (0.6%), a wider cell (where the site was the same) by 0.04 eV (2.1%), and more held layers by 0.06 eV (3.0%), where the percentages are of those energies' mean size. The clean slab has no moment in rev-vdW-DF2, but r²SCAN+rVV10 has a magnetic state that is 3 meV an atom lower, which isn't used.", "method": "Plane-wave PAW DFT in our DFT code. rev-vdW-DF2 made the structures and vibrations, from starts that learned potentials proposed, and r²SCAN+rVV10, optB88-vdW and RPBE are single points on those structures. optB88-vdW is close kin to rev-vdW-DF2, so their agreement shows little, and RPBE has no dispersion, so it binds large fragments too weakly. A star marks what is adsorbed. Each fragment is alone in its cell on a clean face, where a film that grows is crowded and rough. Energies are electronic, with no zero-point energy unless they say so. The slab is Rh64, with its lowest 32 atoms held, in a cell of 1.01 nm² by 25 Å, with a dipole correction. Its k-mesh is 2×2 shifted for structures and 3×3 shifted for energies, which are extrapolated from a Gaussian smearing of 0.2 eV. Each energy had a search for lower electronic states. rev-vdW-DF2's also tested for a magnet, and the other methods have spin only where it found one. Wavenumbers are with the slab held still, so by the reduced mass the stretch of a bond to one of its atoms is too low, by up to about half where that atom is much the lighter. Reactants and products are each at their lowest found, and apart, from runs that aren't among those timed here. Atoms count as bonded within 1.22 times the sum of their covalent radii plus 0.1 Å, and hollows of different stacking aren't told apart.", "search": "The learned potential PET-MAD began 18 scans and 40 guesses with the bonds half made, and refined the lowest, which it also tried at 24 other places. Another learned potential climbed from 32 copies of the lowest tops. DFT tried 3 of the lowest paths, and a lower one may exist. Moves between sites and conformers are taken to be faster than the step. One calculator jumped between all these structures, which is the likely cause of any warning on its trajectory's energy.", "known_errors": ["Against 15 barriers of small molecules on Ru, Rh, Ir and NiAl, derived from measurements (three are those of functionals that match molecular beams, one of them RPBE), the mean absolute error was 0.41 eV (46% of the mean size) in rev-vdW-DF2, 0.50 (55%) in r²SCAN+rVV10, 0.35 (39%) in optB88-vdW and 0.16 (18%) in RPBE. On average rev-vdW-DF2 put the 7 from the gas 0.56 eV (77%) too low, the 5 splittings on the surface 0.29 eV (31%) too low and the 3 recombinations 0.28 eV (22%) too high. In rev-vdW-DF2, 29 differences between them of over 0.2 eV (0.87 on average) were 58% off, and 86% had the right sign. So rev-vdW-DF2 missed our pass mark (0.2 eV and 25%, with differences under 50% off and 85% right in sign). RPBE met it. Trends between faces are barely tested. No measured case had a halogen, a precursor or a large ligand, or was on Mo or a silicide.", "A random 162 steps were searched again on PET-MAD alone, about three times as hard and from another seed. In rev-vdW-DF2 its top was over 0.1 eV lower (about 14% of a typical barrier) in 24, and that much higher in 11. Only 10 of the lower ones were converged saddles that lead to the products, and those were at most 0.5 eV lower.", "As a test of the program alone, VASP made r²SCAN+rVV10 single points on the same structures for 1099 steps of smaller fragments without spin. Its barriers differed from our DFT code's by a mean 0.004 eV (0.6% of their mean size), and by at most 0.03."], "outcome": "The top is a saddle that was converged on DFT's forces, with a negative curvature along its mode. DFT relaxations from its two sides gave the structures before and after it. Those could stop at 0.05 eV/Å, so either may be a shelf and no true minimum.", "top_above_the_reactants_eV": {"rev-vdW-DF2": 0.36, "r²SCAN+rVV10": 0.35, "optB88-vdW": 0.4, "RPBE": 0.36, "range": "0.05 eV, 14% of their mean size (0.05 eV without RPBE)"}, "reaction_energy_eV": {"rev-vdW-DF2": -0.19, "r²SCAN+rVV10": -0.24, "optB88-vdW": -0.16, "RPBE": -0.2, "range": "0.08 eV, 41% of their mean size (0.08 eV without RPBE)", "signs": "agree"}, "rates": {"about": "By transition-state theory, at kT/h over the highest in free energy of the top and the two sides, with no tunnelling, diffusion or count of equivalent paths. Where two fragments meet, a constant is per site, and is to be multiplied by both coverages. The adsorbate's atoms vibrate harmonically on a rigid slab, with imaginary modes and those under 50 cm⁻¹ raised to that, which understates the entropy of what is loosely bound.", "°C": [200, 300, 400], "forward": {"rev-vdW-DF2_zero_point_change_to_the_top_eV": -0.12, "rev-vdW-DF2_prefactor_over_the_top_at_300_°C_per_s": "8.6e+12", "log10_rate_constant_per_s": {"rev-vdW-DF2": [10.3, 10.8, 11.2], "r²SCAN+rVV10": [10.4, 10.9, 11.3], "optB88-vdW": [9.9, 10.5, 10.9], "RPBE": [10.3, 10.8, 11.2], "range": [0.5, 0.4, 0.4], "range_without_RPBE": [0.5, 0.4, 0.4]}}, "backward": {"rev-vdW-DF2_zero_point_change_to_the_top_eV": -0.02, "rev-vdW-DF2_prefactor_over_the_top_at_300_°C_per_s": "1.2e+13", "log10_rate_constant_per_s": {"rev-vdW-DF2": [7.3, 8.3, 9.1], "r²SCAN+rVV10": [6.9, 8.0, 8.8], "optB88-vdW": [7.2, 8.3, 9.1], "RPBE": [7.2, 8.3, 9.0], "range": [0.4, 0.3, 0.3], "range_without_RPBE": [0.4, 0.3, 0.3]}}}, "in_rev-vdW-DF2": {"apart": {"CHCHCHCHCHC*": "C to 3 Rh (×2); C to 1 Rh (×4)", "CCHCHCHCHC*": "C to 3 Rh (×2); C to 1 Rh (×4)", "H*": "H to 3 Rh"}, "along_the_path": {"before": {"eV_against_the_top_on_the_structures_mesh": -0.36, "parting_C10–H11_Å": 1.13, "bonded": "C to 3 Rh (×2); C to 1 Rh (×4)"}, "top": {"eV_against_the_top_on_the_structures_mesh": 0.0, "parting_C10–H11_Å": 1.59, "bonded": "C to 3 Rh (×2); C to 1 Rh (×4); H to 1 Rh"}, "after": {"eV_against_the_top_on_the_structures_mesh": -0.54, "parting_C10–H11_Å": 3.22, "bonded": "C to 3 Rh (×2); C to 1 Rh (×4); H to 3 Rh"}}, "at_the_top": {"bonds_to_the_slab_Å": {"C1–Rh(s)": [1.97, 1.97, 2.04], "C2–Rh(s)": [2.21], "C4–Rh(s)": [2.22], "C6–Rh(s)": [2.21], "C8–Rh(s)": [2.22], "C10–Rh(s)": [1.97, 2.0, 2.07], "H11–Rh(s)": [1.63]}, "own_bonds_Å": {"C1–C2": 1.42, "C2–C4": 1.47, "C4–C6": 1.44, "C6–C8": 1.47, "C8–C10": 1.41}, "bader_charge_e": -0.6, "bader_charges_e": {"C1": -0.33, "C2": -0.05, "C4": -0.06, "C6": -0.05, "C8": -0.04, "C10": -0.3}, "work_function_eV": {"clean": 5.43, "with_it": 4.58}, "d_band_centre_of_the_bonded_atoms_when_clean_eV": -1.77, "largest_move_of_a_slab_atom_Å": 0.28, "wavenumbers_cm-1": "787i 182 230 268 322 363 371 392 467 476 501 512 538 641 765 776 797 806 849 942 997 1167 1187 1207 1334 1357 1374 1406 1845 3016 3022 3028 3039", "structure_Å": "C1 0.00 0.00 1.26; C2 1.10 -0.20 2.13; H3 1.14 -1.08 2.79; C4 2.19 0.78 2.30; H5 3.06 0.34 2.78; C6 2.20 2.22 2.29; H7 3.09 2.63 2.78; C8 1.12 3.21 2.17; H9 1.16 4.06 2.85; C10 0.00 3.00 1.33; H11 -1.29 3.77 1.83; Rh(s) -1.37 -0.85 0.14; Rh(s) 1.39 -0.85 0.04; Rh(s) -0.06 1.53 0.03; Rh(s) 2.74 1.50 0.27; Rh(s) 1.40 3.86 0.07; Rh(s) -1.41 3.86 0.21"}}, "run_times": ["a search for a fragment's poses with the learned potential PET-MAD (75 atoms): 718 s on 16 vCPUs (AMD EPYC).", "a search for a step's saddles with the learned potential PET-MAD (75 atoms): 776 s on 16 vCPUs (AMD EPYC).", "rev-vdW-DF2 search for a saddle and its ends in our DFT code, with the learned potential PET-MAD choosing the steps, 2 runs (75 atoms): 424 to 541 s each on 16 vCPUs (AMD EPYC).", "rev-vdW-DF2 relaxation of a slab in our DFT code (64 atoms): 27 s on 16 vCPUs (AMD EPYC).", "rev-vdW-DF2 single point on a slab in our DFT code, with a search for lower electronic states, 3 runs (64 to 75 atoms): 18 to 374 s each on 16 vCPUs (AMD EPYC).", "r²SCAN+rVV10 single point on a slab in our DFT code, with a search for lower electronic states, 2 runs (64 to 75 atoms): 101 to 197 s each on 16 vCPUs (AMD EPYC).", "optB88-vdW single point on a slab in our DFT code, with a search for lower electronic states, 2 runs (64 to 75 atoms): 40 to 55 s each on 16 vCPUs (AMD EPYC).", "RPBE single point on a slab in our DFT code, with a search for lower electronic states, 2 runs (64 to 75 atoms): 29 to 51 s each on 16 vCPUs (AMD EPYC).", "searches for saddles and their ends with a learned potential, and not DFT (75 atoms): 16 s on one shared H100.", "rev-vdW-DF2 force constants of an adsorbate by finite differences in our DFT code, 2 runs (75 atoms): 506 to 884 s each on 16 vCPUs (AMD EPYC)."]}